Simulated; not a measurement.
{"formula": "Sc5Ni2Ir", "space_group": "I4/mcm", "property": "electric field gradients and quadrupole couplings", "method": {"name": "r²SCAN", "program": "our DFT code", "known_error": "These runs use's own PAW data, which differ from the ground state's."}, "notes": ["The gradients are for atoms at rest. Vzz is the tensor's principal value of largest size. A coupling is the size of eQVzz/h, for the isotope's tabulated quadrupole moment Q (Stone, IAEA, INDC(NDS)-0833, 2021). A site's number counts its element's sites in the structure's order.", "Spin–orbit coupling is left out, which can move the gradients at and beside Ir. In our tests it moved some heavy elements' by next to nothing, and Bi's in Bi₂Se₃ by over half."], "caution": "Some of these results are doubtful; see the notes after them.", "values": {"sites": {"Sc1": {"Vzz_1e21_V_per_m2": 2.08, "asymmetry": 0.0, "isotope": "45Sc", "quadrupole_coupling_size_MHz": 11.1, "highest_NQR_line_MHz": 2.37}, "Sc2": {"Vzz_1e21_V_per_m2": 2.46, "asymmetry": 0.16, "isotope": "45Sc", "quadrupole_coupling_size_MHz": 13.1, "highest_NQR_line_MHz": 2.8}, "Ni": {"Vzz_1e21_V_per_m2": 4.24, "asymmetry": 0.57, "isotope": "61Ni", "quadrupole_coupling_size_MHz": 16.6, "highest_NQR_line_MHz": 8.74}, "Ir": {"Vzz_1e21_V_per_m2": -15.4, "asymmetry": 0.0, "Vzz_axis": "along c", "isotope": "191Ir", "quadrupole_coupling_size_MHz": 304, "highest_NQR_line_MHz": 152}}}, "structure": {"cell": {"a": 6.526, "c": 13.901}, "sites": [["Sc", "4c", 0, 0, 0], ["Sc", "16l", 0.1773, 0.6773, 0.1472], ["Ni", "8h", 0.3777, 0.8777, 0], ["Ir", "4a", 0, 0, 0.25]], "relaxed_in": "r²SCAN", "starting_structure": "a calculated one from the Alexandria database"}, "ground_state": {"method": "r²SCAN", "program": "our DFT code", "energy_above_hull_meV_per_atom": 17, "magnetic_order": "none"}, "notes_on_the_results": {"notes": ["By Löwdin's projections in our DFT code, Ir's d orbitals hold 8.19 electrons, and dxy + dx²−y² − (dxz + dyz)/2 − dz² is +0.01, with z along the axis of Vzz. These counts move charge from anions to cations, so they compare only between sites with like neighbours, and to about 0.03 electron. A positive imbalance makes Vzz more positive, but uneven p orbitals, which aren't counted, often outweigh it.", "The gradient at Ir is less sure than the known error says.", "The gradient at Ni is less sure than the known error says. In our repeats of gradients over 0.3 × 10²¹ V/m² that passed our other checks, our DFT code's and VASP's sizes differed by over a quarter at 17 of 48 sites of Ni, against 4% of the sites of most other elements.", "At Sc1, Sc2 and Ni, a coarser mesh of k-points may change the gradient by up to a quarter, or by 0.04 × 10²¹ V/m² where it is small."]}, "run_times": {"this_property": ["Our DFT code, r²SCAN single point with electric field gradients (16 atoms, 600 k-points): 85 s on 4 vCPUs (Intel Xeon).", "Our DFT code, r²SCAN single point with electric field gradients on a coarser k-mesh as a check (16 atoms, 288 k-points): 94 s on 4 vCPUs (Intel Xeon).", "Our DFT code, r²SCAN single point (16 atoms, 288 k-points): 1.7 min on 4 vCPUs (Intel Xeon).", "Together these used 19 vCPU-minutes."]}}